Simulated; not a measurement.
{"material": "amorphous Al₂O₃ on InGaSb₂", "family": "amorphous insulators on silicon, germanium and other cubic channels", "design": {"channel": "InGaSb2", "host": "Al", "guest": "Al", "share": 0.2, "nitrogen": 0}, "what": "one periodic stack of amorphous Al₂O₃ and InGaSb₂(001), with two interfaces", "formula": "Al80Ga24In24O132Sb40", "method": "A stack is periodic, with two abrupt interfaces on InGaSb₂(001), and has no native oxide, interlayer, hydrogen or fixed charge. Both of the channel's faces end in Ga and In. The insulator has just enough extra anions to take the electrons of the faces' cut bonds. The channel is an unstrained, ordered cell of eight atoms, and not a random alloy. The insulator was melted and quenched between the faces by the learned potential PET-MAD, with every mass set to 25 u, under restraints that keep the channel whole, its back bonds free of anions, the anions apart and the film unpolarised. Then r²SCAN relaxed it for up to about eight steps at one k-point, with the channel's inner planes held, and lined up the two sides by the potentials at their atoms. The insulator's edges are medians over 6 cells of the glass alone, which PET-MAD quenched and r²SCAN relaxed. They are from PBE0 with 1/ε∞ of exact exchange, in one snapshot of PET-MAD's zero-point and 300 K vibrations. The channel's edges are HSE06's at r²SCAN's lattice, with the valence edge raised as spin–orbit coupling raises r²SCAN's. The code is our DFT code, but for the channel's lattice and spin–orbit shift and the glass's ε∞, which are VASP's.", "check_against_measurements": {"summary": "This method failed its check, against internal photoemission from one group on 12 channels and photoemission from seven groups on silicon. Between channels, a change in the insulator's conduction edge over the channel's valence edge was 0.68 eV off (root mean square), where 0.5 was allowed and predicting no change gives 0.70. A change of insulator was 0.69 eV off for electrons, against 0.64, and 0.87 for holes, against 0.92. Without silica, both were about twice as far off as predicting no change. Against internal photoemission, the conduction edges of insulators other than silica lay 0.5 eV too low on silicon, on average, and 0.5 eV too high on germanium. Barriers for holes were 0.7 eV too high on average, and Al₂O₃'s and HfO₂'s on silicon 0.9 to 2.3 eV too high. Nine of the alloy channels weren't compared, SiGe among them. The channel's gap, which the barrier for electrons subtracts, is unchecked, as are the density, the permittivity and the bonds.", "properties": {}}, "caveats": ["The potential feels no long-range field, and it sets where the ions near the interface end up, and so the interface's dipole. Melting eight pairs again in r²SCAN moved their mean barriers by up to 0.7 eV, and the standard errors leave that out.", "A stack has a gap if r²SCAN gives it over 0.3 eV at its one k-point. The others are averaged in, and the mean is unsound if they are the majority.", "By our own rule, a cell is partly crystallised if its cations' strongest Bragg peak is over half a perfect crystal's. Glassy ones have 0.15 to 0.4 of it, and some lie between.", "The hybrid's gaps of these glasses can miss those of real films by about 2 eV either way. Silica's is 9.9 eV against a measured 8.9 (Afanas'ev and Stesmans, 2000)."], "caution": "Some of these results are doubtful; see the notes after them.", "this_stack": {"electron_barrier_ev": 2.994, "hole_barrier_ev": 4.135, "r2scan_gap_at_one_k_point_ev": 1.064}, "mean_of_all_stacks": {"electron_barrier_ev": 3.011, "hole_barrier_ev": 4.119, "percent_with_a_gap": 90.0}, "partly_crystallised": false, "strongest_bragg_peak_of_the_cations": 0.172, "mean_atom_of_the_channel_faces": {"bonds_to_insulator_anions": 2.25, "bonds_to_insulator_cations": 0.438, "bonds_along_the_face": 0.0, "share_with_under_four_bonds": 0.0}, "largest_force_left_ev_angstrom": 0.028, "quench_ps": 13.8, "structure_from_learned_potential": {"lattice_angstrom": [[12.697, 0.0, 0.0], [0.0, 12.697, 0.0], [0.0, 0.0, 33.496]], "sites_fractional": [["Ga", 0.0421, 0.0423, 0.4762], ["In", 0.2548, 0.2438, 0.4712], ["Ga", 0.9776, 0.5237, 0.4754], ["In", 0.2649, 0.7634, 0.4599], ["Ga", 0.4589, 0.9626, 0.4831], ["In", 0.7566, 0.2342, 0.4689], ["Ga", 0.5339, 0.5099, 0.4792], ["In", 0.7514, 0.751, 0.4665], ["Sb", 0.1135, 0.3866, 0.4332], ["Sb", 0.3912, 0.1174, 0.4278], ["Sb", 0.1118, 0.8879, 0.4264], ["Sb", 0.3956, 0.6121, 0.4273], ["Sb", 0.6141, 0.3666, 0.4277], ["Sb", 0.9027, 0.128, 0.4225], ["Sb", 0.6008, 0.8778, 0.4302], ["Sb", 0.8884, 0.636, 0.4198], ["Ga", 0.0091, 0.2615, 0.3785], ["In", 0.2522, 0.0044, 0.3789], ["Ga", 0.0052, 0.7593, 0.377], ["In", 0.2492, 0.4979, 0.3808], ["Ga", 0.4981, 0.2474, 0.3791], ["In", 0.748, 0.9983, 0.3817], ["Ga", 0.5002, 0.7487, 0.3797], ["In", 0.7484, 0.4973, 0.3808], ["Sb", 0.1164, 0.125, 0.3317], ["Sb", 0.3836, 0.375, 0.3317], ["Sb", 0.1164, 0.625, 0.3317], ["Sb", 0.3836, 0.875, 0.3317], ["Sb", 0.6164, 0.125, 0.3317], ["Sb", 0.8836, 0.375, 0.3317], ["Sb", 0.6164, 0.625, 0.3317], ["Sb", 0.8836, 0.875, 0.3317], ["Ga", 0.0, 0.0, 0.2843], ["In", 0.25, 0.25, 0.2843], ["Ga", 0.0, 0.5, 0.2843], ["In", 0.25, 0.75, 0.2843], ["Ga", 0.5, 0.0, 0.2843], ["In", 0.75, 0.25, 0.2843], ["Ga", 0.5, 0.5, 0.2843], ["In", 0.75, 0.75, 0.2843], ["Sb", 0.1164, 0.375, 0.2369], ["Sb", 0.3836, 0.125, 0.2369], ["Sb", 0.1164, 0.875, 0.2369], ["Sb", 0.3836, 0.625, 0.2369], ["Sb", 0.6164, 0.375, 0.2369], ["Sb", 0.8836, 0.125, 0.2369], ["Sb", 0.6164, 0.875, 0.2369], ["Sb", 0.8836, 0.625, 0.2369], ["Ga", 0.0, 0.25, 0.1895], ["In", 0.25, 0.0, 0.1895], ["Ga", 0.0, 0.75, 0.1895], ["In", 0.25, 0.5, 0.1895], ["Ga", 0.5, 0.25, 0.1895], ["In", 0.75, 0.0, 0.1895], ["Ga", 0.5, 0.75, 0.1895], ["In", 0.75, 0.5, 0.1895], ["Sb", 0.1164, 0.125, 0.1422], ["Sb", 0.3836, 0.375, 0.1422], ["Sb", 0.1164, 0.625, 0.1422], ["Sb", 0.3836, 0.875, 0.1422], ["Sb", 0.6164, 0.125, 0.1422], ["Sb", 0.8836, 0.375, 0.1422], ["Sb", 0.6164, 0.625, 0.1422], ["Sb", 0.8836, 0.875, 0.1422], ["Ga", 0.9938, 0.0032, 0.0923], ["In", 0.241, 0.2583, 0.0935], ["Ga", 0.9996, 0.5055, 0.0937], ["In", 0.2487, 0.7495, 0.0958], ["Ga", 0.4969, 0.0063, 0.0965], ["In", 0.7435, 0.2529, 0.0942], ["Ga", 0.5011, 0.4988, 0.0952], ["In", 0.7553, 0.7457, 0.0934], ["Sb", 0.1186, 0.3933, 0.0453], ["Sb", 0.3785, 0.1279, 0.0489], ["Sb", 0.1255, 0.878, 0.0464], ["Sb", 0.3696, 0.6098, 0.0523], ["Sb", 0.6195, 0.3822, 0.0438], ["Sb", 0.8664, 0.1239, 0.0453], ["Sb", 0.6126, 0.8781, 0.053], ["Sb", 0.8964, 0.6328, 0.0408], ["Ga", 0.9841, 0.2713, 0.0067], ["In", 0.287, 0.9712, 0.9992], ["Ga", 0.0502, 0.7382, 0.9937], ["In", 0.261, 0.5001, 0.9872], ["Ga", 0.4711, 0.2722, 0.0028], ["In", 0.7211, 0.0004, 0.9979], ["Ga", 0.4878, 0.7479, 0.0155], ["In", 0.7889, 0.475, 0.9966], ["Al", 0.0969, 0.5469, 0.6823], ["Al", 0.9401, 0.3788, 0.9219], ["O", 0.0886, 0.8639, 0.6331], ["O", 0.4541, 0.2281, 0.7471], ["Al", 0.9521, 0.4324, 0.7491], ["Al", 0.7056, 0.9614, 0.8991], ["O", 0.6975, 0.3103, 0.9175], ["Al", 0.4678, 0.6903, 0.8079], ["O", 0.9027, 0.4183, 0.5652], ["O", 0.3706, 0.6214, 0.8295], ["O", 0.5643, 0.9152, 0.9088], ["O", 0.9147, 0.3897, 0.7999], ["Al", 0.9905, 0.8913, 0.5971], ["Al", 0.1639, 0.3493, 0.7987], ["O", 0.2946, 0.2434, 0.5355], ["O", 0.9288, 0.1645, 0.852], ["O", 0.8267, 0.1377, 0.7742], ["O", 0.0428, 0.6721, 0.6739], ["Al", 0.0891, 0.7886, 0.8254], ["O", 0.8846, 0.3569, 0.6369], ["O", 0.4989, 0.2888, 0.5839], ["O", 0.2309, 0.8324, 0.5825], ["O", 0.715, 0.697, 0.6264], ["Al", 0.1071, 0.5764, 0.7659], ["Al", 0.1567, 0.1986, 0.6244], ["O", 0.8987, 0.3622, 0.9724], ["O", 0.805, 0.5758, 0.8545], ["O", 0.7188, 0.5032, 0.6468], ["O", 0.0995, 0.188, 0.575], ["Al", 0.4204, 0.0086, 0.5706], ["O", 0.5331, 0.516, 0.6084], ["Al", 0.5398, 0.7967, 0.5911], ["Al", 0.2878, 0.6032, 0.6855], ["Al", 0.6615, 0.6321, 0.8574], ["Al", 0.8522, 0.7882, 0.8534], ["O", 0.0074, 0.452, 0.6952], ["O", 0.5563, 0.686, 0.5599], ["O", 0.3541, 0.2373, 0.8299], ["O", 0.3693, 0.7894, 0.902], ["Al", 0.0814, 0.1457, 0.9372], ["Al", 0.3253, 0.185, 0.732], ["Al", 0.4649, 0.8528, 0.7444], ["O", 0.0192, 0.5861, 0.5244], ["Al", 0.3357, 0.0998, 0.8336], ["Al", 0.5052, 0.6116, 0.9401], ["Al", 0.6912, 0.4119, 0.7519], ["Al", 0.5171, 0.5929, 0.7269], ["O", 0.3801, 0.8296, 0.9889], ["Al", 0.3608, 0.3107, 0.5753], ["Al", 0.8892, 0.072, 0.8849], ["O", 0.6604, 0.975, 0.8433], ["Al", 0.2479, 0.9098, 0.7965], ["Al", 0.4304, 0.0095, 0.6612], ["Al", 0.282, 0.0783, 0.9195], ["Al", 0.4337, 0.5575, 0.5728], ["O", 0.0284, 0.0614, 0.7512], ["Al", 0.8008, 0.4437, 0.6104], ["Al", 0.9477, 0.1762, 0.7594], ["O", 0.4123, 0.5692, 0.6957], ["Al", 0.9658, 0.3292, 0.6772], ["O", 0.0852, 0.4213, 0.5915], ["O", 0.2099, 0.5104, 0.6528], ["O", 0.533, 0.4741, 0.9354], ["O", 0.1861, 0.5893, 0.7222], ["O", 0.7518, 0.1173, 0.5148], ["Al", 0.0074, 0.5336, 0.5761], ["Al", 0.8723, 0.8473, 0.9298], ["O", 0.2298, 0.0528, 0.8041], ["O", 0.3129, 0.9446, 0.6482], ["O", 0.3292, 0.0288, 0.8762], ["O", 0.7323, 0.3114, 0.5227], ["O", 0.6263, 0.6162, 0.6954], ["Al", 0.3261, 0.7945, 0.5462], ["O", 0.619, 0.1936, 0.8101], ["Al", 0.6575, 0.8094, 0.6514], ["O", 0.0943, 0.8466, 0.8777], ["O", 0.7093, 0.8842, 0.6891], ["O", 0.1414, 0.6481, 0.8075], ["O", 0.9395, 0.286, 0.7257], ["O", 0.7581, 0.9052, 0.9472], ["O", 0.5348, 0.7383, 0.6398], ["O", 0.9758, 0.596, 0.7497], ["O", 0.1769, 0.4466, 0.9302], ["Al", 0.4363, 0.3695, 0.9347], ["O", 0.5636, 0.2146, 0.6631], ["O", 0.664, 0.2834, 0.7375], ["Al", 0.5666, 0.1817, 0.6139], ["O", 0.8911, 0.0052, 0.6012], ["O", 0.6294, 0.4901, 0.8665], ["Al", 0.702, 0.173, 0.7684], ["Al", 0.8575, 0.5871, 0.9039], ["O", 0.3855, 0.0462, 0.9521], ["O", 0.2382, 0.2583, 0.7666], ["O", 0.0916, 0.4395, 0.7695], ["O", 0.7697, 0.9231, 0.5495], ["O", 0.9919, 0.8417, 0.9552], ["O", 0.584, 0.6152, 0.8136], ["O", 0.2126, 0.7265, 0.517], ["O", 0.8599, 0.4466, 0.483], ["Al", 0.6417, 0.1889, 0.925], ["Al", 0.1676, 0.3264, 0.9017], ["O", 0.6385, 0.6072, 0.4862], ["O", 0.8462, 0.9177, 0.8803], ["O", 0.9786, 0.5246, 0.915], ["O", 0.8827, 0.7982, 0.6028], ["O", 0.3519, 0.896, 0.7647], ["O", 0.3511, 0.3725, 0.8942], ["O", 0.1892, 0.6376, 0.8839], ["O", 0.8863, 0.3719, 0.8728], ["O", 0.2583, 0.4476, 0.8215], ["Al", 0.7456, 0.9876, 0.5947], ["Al", 0.7576, 0.2151, 0.562], ["O", 0.7565, 0.0934, 0.9035], ["O", 0.0515, 0.2292, 0.7915], ["O", 0.7789, 0.7055, 0.529], ["Al", 0.2371, 0.0201, 0.6856], ["O", 0.8981, 0.2093, 0.5744], ["O", 0.1145, 0.8777, 0.7845], ["O", 0.213, 0.1034, 0.7269], ["Al", 0.8029, 0.4277, 0.5286], ["O", 0.5072, 0.8088, 0.8337], ["O", 0.1142, 0.3313, 0.8505], ["O", 0.3309, 0.4507, 0.5802], ["O", 0.5723, 0.4859, 0.755], ["O", 0.9536, 0.7681, 0.8223], ["O", 0.1146, 0.6404, 0.5867], ["O", 0.3643, 0.6198, 0.9503], ["O", 0.2404, 0.7179, 0.6595], ["Al", 0.3624, 0.3724, 0.8431], ["O", 0.2018, 0.8122, 0.9383], ["Al", 0.9758, 0.3159, 0.5966], ["Al", 0.2278, 0.7848, 0.8849], ["O", 0.5124, 0.2569, 0.9486], ["O", 0.9522, 0.0485, 0.5194], ["O", 0.0807, 0.9913, 0.5774], ["O", 0.8014, 0.4706, 0.7292], ["Al", 0.6663, 0.6289, 0.5373], ["Al", 0.6305, 0.9562, 0.7201], ["Al", 0.2277, 0.7082, 0.6068], ["O", 0.6864, 0.1196, 0.5932], ["O", 0.16, 0.1139, 0.4959], ["Al", 0.4795, 0.2342, 0.8005], ["Al", 0.0915, 0.9121, 0.9253], ["Al", 0.9505, 0.695, 0.7144], ["O", 0.0515, 0.2665, 0.6441], ["O", 0.6143, 0.0812, 0.9608], ["Al", 0.564, 0.2064, 0.7129], ["O", 0.5032, 0.4764, 0.5342], ["O", 0.9998, 0.039, 0.9156], ["Al", 0.2055, 0.1329, 0.5455], ["O", 0.7624, 0.5197, 0.9336], ["O", 0.1648, 0.9099, 0.7056], ["O", 0.9017, 0.5692, 0.6091], ["O", 0.5642, 0.6825, 0.9776], ["O", 0.5973, 0.8878, 0.7657], ["Al", 0.5779, 0.0864, 0.8409], ["Al", 0.6576, 0.4378, 0.9135], ["O", 0.8503, 0.8781, 0.4859], ["O", 0.0622, 0.1657, 0.9871], ["Al", 0.3239, 0.7542, 0.951], ["O", 0.283, 0.0418, 0.5724], ["Al", 0.7551, 0.5591, 0.6928], ["O", 0.4794, 0.0651, 0.6145], ["O", 0.3711, 0.3733, 0.9812], ["O", 0.1766, 0.0152, 0.945], ["O", 0.1704, 0.0751, 0.6438], ["O", 0.9983, 0.8098, 0.5455], ["O", 0.7176, 0.7675, 0.8394], ["Al", 0.1485, 0.1348, 0.7721], ["Al", 0.0592, 0.9275, 0.7408], ["Al", 0.9773, 0.287, 0.8387], ["O", 0.6326, 0.0905, 0.7323], ["Al", 0.8564, 0.8107, 0.5442], ["O", 0.5499, 0.1228, 0.8902], ["Al", 0.629, 0.8603, 0.8163], ["O", 0.4855, 0.374, 0.8178], ["Al", 0.1976, 0.9569, 0.6083], ["Al", 0.5918, 0.4101, 0.5766], ["O", 0.4339, 0.8686, 0.5724], ["O", 0.4779, 0.0446, 0.5258], ["Al", 0.8528, 0.685, 0.6301], ["O", 0.244, 0.8127, 0.8339], ["O", 0.71, 0.4164, 0.8036], ["Al", 0.5831, 0.4728, 0.8144], ["O", 0.0371, 0.2806, 0.9192], ["O", 0.6408, 0.8951, 0.6093], ["Al", 0.1166, 0.7982, 0.6771], ["O", 0.5666, 0.68, 0.8962], ["Al", 0.2426, 0.587, 0.8368], ["Al", 0.2158, 0.4271, 0.6107], ["O", 0.366, 0.8532, 0.498], ["Al", 0.4993, 0.8029, 0.8873], ["O", 0.3709, 0.1093, 0.6897], ["O", 0.7027, 0.3332, 0.5946], ["Al", 0.9799, 0.0907, 0.5709], ["O", 0.8589, 0.7262, 0.9038], ["O", 0.3454, 0.6674, 0.5776], ["O", 0.5, 0.9299, 0.6992], ["O", 0.4617, 0.0836, 0.8122], ["O", 0.8421, 0.6646, 0.6847], ["O", 0.1228, 0.6292, 0.9691], ["Al", 0.8214, 0.4429, 0.8339], ["Al", 0.6075, 0.6056, 0.6401], ["O", 0.7106, 0.5058, 0.558], ["O", 0.4755, 0.7117, 0.7543], ["Al", 0.5082, 0.0338, 0.9301], ["Al", 0.8216, 0.9988, 0.51], ["Al", 0.0896, 0.7069, 0.5396], ["Al", 0.1143, 0.5682, 0.9219], ["O", 0.9918, 0.8242, 0.7172], ["O", 0.2101, 0.196, 0.9151], ["O", 0.2613, 0.2909, 0.6154]]}, "structure_after_r2scan": {"lattice_angstrom": [[12.697, 0.0, 0.0], [0.0, 12.697, 0.0], [0.0, 0.0, 33.496]], "sites_fractional": [["Ga", 0.0387, 0.0368, 0.4763], ["In", 0.2511, 0.2375, 0.4722], ["Ga", 0.9802, 0.5196, 0.475], ["In", 0.2662, 0.7613, 0.4605], ["Ga", 0.46, 0.9606, 0.4836], ["In", 0.7517, 0.2247, 0.4688], ["Ga", 0.534, 0.5053, 0.4796], ["In", 0.751, 0.7437, 0.4667], ["Sb", 0.115, 0.3833, 0.4341], ["Sb", 0.3915, 0.1161, 0.4287], ["Sb", 0.1118, 0.8831, 0.4271], ["Sb", 0.3974, 0.612, 0.428], ["Sb", 0.6132, 0.3607, 0.4282], ["Sb", 0.9038, 0.128, 0.4228], ["Sb", 0.6022, 0.8738, 0.4312], ["Sb", 0.8897, 0.6336, 0.4196], ["Ga", 0.0101, 0.2616, 0.3783], ["In", 0.2511, 0.0034, 0.3795], ["Ga", 0.0049, 0.7581, 0.3765], ["In", 0.2499, 0.4976, 0.3814], ["Ga", 0.4961, 0.2462, 0.3786], ["In", 0.7482, 0.9975, 0.3824], ["Ga", 0.5003, 0.7485, 0.3794], ["In", 0.7471, 0.4947, 0.3812], ["Sb", 0.1164, 0.125, 0.3317], ["Sb", 0.3836, 0.375, 0.3317], ["Sb", 0.1164, 0.625, 0.3317], ["Sb", 0.3836, 0.875, 0.3317], ["Sb", 0.6164, 0.125, 0.3317], ["Sb", 0.8836, 0.375, 0.3317], ["Sb", 0.6164, 0.625, 0.3317], ["Sb", 0.8836, 0.875, 0.3317], ["Ga", 0.0, 0.0, 0.2843], ["In", 0.25, 0.25, 0.2843], ["Ga", 0.0, 0.5, 0.2843], ["In", 0.25, 0.75, 0.2843], ["Ga", 0.5, 0.0, 0.2843], ["In", 0.75, 0.25, 0.2843], ["Ga", 0.5, 0.5, 0.2843], ["In", 0.75, 0.75, 0.2843], ["Sb", 0.1164, 0.375, 0.2369], ["Sb", 0.3836, 0.125, 0.2369], ["Sb", 0.1164, 0.875, 0.2369], ["Sb", 0.3836, 0.625, 0.2369], ["Sb", 0.6164, 0.375, 0.2369], ["Sb", 0.8836, 0.125, 0.2369], ["Sb", 0.6164, 0.875, 0.2369], ["Sb", 0.8836, 0.625, 0.2369], ["Ga", 0.0, 0.25, 0.1895], ["In", 0.25, 0.0, 0.1895], ["Ga", 0.0, 0.75, 0.1895], ["In", 0.25, 0.5, 0.1895], ["Ga", 0.5, 0.25, 0.1895], ["In", 0.75, 0.0, 0.1895], ["Ga", 0.5, 0.75, 0.1895], ["In", 0.75, 0.5, 0.1895], ["Sb", 0.1164, 0.125, 0.1422], ["Sb", 0.3836, 0.375, 0.1422], ["Sb", 0.1164, 0.625, 0.1422], ["Sb", 0.3836, 0.875, 0.1422], ["Sb", 0.6164, 0.125, 0.1422], ["Sb", 0.8836, 0.375, 0.1422], ["Sb", 0.6164, 0.625, 0.1422], ["Sb", 0.8836, 0.875, 0.1422], ["Ga", 0.9948, 0.0019, 0.0922], ["In", 0.2428, 0.2557, 0.0931], ["Ga", 0.0007, 0.5052, 0.0931], ["In", 0.2483, 0.7496, 0.0959], ["Ga", 0.4972, 0.0062, 0.0964], ["In", 0.7448, 0.2507, 0.0939], ["Ga", 0.5036, 0.4969, 0.0953], ["In", 0.7563, 0.7452, 0.0929], ["Sb", 0.1185, 0.3899, 0.0451], ["Sb", 0.3785, 0.1242, 0.0475], ["Sb", 0.1249, 0.8763, 0.0455], ["Sb", 0.3695, 0.6069, 0.0531], ["Sb", 0.6205, 0.3802, 0.0429], ["Sb", 0.868, 0.1212, 0.0446], ["Sb", 0.6119, 0.8765, 0.0525], ["Sb", 0.8958, 0.6309, 0.0397], ["Ga", 0.986, 0.2657, 0.0064], ["In", 0.2876, 0.9657, 0.9981], ["Ga", 0.0506, 0.7344, 0.9936], ["In", 0.2609, 0.4968, 0.9884], ["Ga", 0.4715, 0.27, 0.0027], ["In", 0.7241, 0.997, 0.9979], ["Ga", 0.4891, 0.743, 0.016], ["In", 0.7902, 0.47, 0.9965], ["Al", 0.0976, 0.541, 0.682], ["Al", 0.9444, 0.374, 0.922], ["O", 0.089, 0.8605, 0.6336], ["O", 0.4537, 0.2236, 0.747], ["Al", 0.953, 0.4256, 0.7488], ["Al", 0.7087, 0.9553, 0.8989], ["O", 0.6976, 0.3048, 0.9197], ["Al", 0.4693, 0.6832, 0.808], ["O", 0.9037, 0.4119, 0.5643], ["O", 0.3719, 0.615, 0.8299], ["O", 0.568, 0.9072, 0.9094], ["O", 0.9154, 0.383, 0.7999], ["Al", 0.9908, 0.8857, 0.5973], ["Al", 0.1646, 0.3436, 0.7988], ["O", 0.2919, 0.2355, 0.5363], ["O", 0.9304, 0.1593, 0.8519], ["O", 0.8269, 0.1303, 0.7735], ["O", 0.0449, 0.6669, 0.6739], ["Al", 0.0904, 0.7824, 0.8255], ["O", 0.883, 0.3545, 0.6364], ["O", 0.4966, 0.2815, 0.5845], ["O", 0.2316, 0.8256, 0.583], ["O", 0.7158, 0.6916, 0.6267], ["Al", 0.1068, 0.57, 0.7659], ["Al", 0.1537, 0.1937, 0.6242], ["O", 0.9017, 0.3593, 0.9726], ["O", 0.8056, 0.5685, 0.8551], ["O", 0.7188, 0.4976, 0.6457], ["O", 0.0976, 0.1821, 0.5747], ["Al", 0.4204, 0.0025, 0.571], ["O", 0.5318, 0.5094, 0.6089], ["Al", 0.541, 0.7912, 0.5914], ["Al", 0.288, 0.5976, 0.6859], ["Al", 0.6623, 0.6245, 0.858], ["Al", 0.8532, 0.7809, 0.8537], ["O", 0.0089, 0.445, 0.6949], ["O", 0.5595, 0.681, 0.5605], ["O", 0.3559, 0.23, 0.8307], ["O", 0.3714, 0.7833, 0.9022], ["Al", 0.0853, 0.1407, 0.9376], ["Al", 0.3241, 0.1821, 0.7315], ["Al", 0.4676, 0.8426, 0.7438], ["O", 0.0217, 0.5803, 0.5244], ["Al", 0.3348, 0.0928, 0.8315], ["Al", 0.5061, 0.6051, 0.9408], ["Al", 0.6918, 0.4054, 0.7519], ["Al", 0.5186, 0.5843, 0.7268], ["O", 0.3791, 0.8228, 0.9898], ["Al", 0.3585, 0.303, 0.5757], ["Al", 0.8913, 0.0678, 0.8852], ["O", 0.6616, 0.9683, 0.8434], ["Al", 0.2491, 0.9012, 0.7951], ["Al", 0.4299, 0.9983, 0.6618], ["Al", 0.2833, 0.0715, 0.9181], ["Al", 0.4327, 0.5499, 0.573], ["O", 0.029, 0.0551, 0.7516], ["Al", 0.7997, 0.4397, 0.6087], ["Al", 0.9476, 0.1701, 0.759], ["O", 0.4115, 0.5617, 0.6968], ["Al", 0.9629, 0.3238, 0.6768], ["O", 0.0844, 0.4161, 0.5922], ["O", 0.2116, 0.5048, 0.6529], ["O", 0.532, 0.4677, 0.9354], ["O", 0.1858, 0.5829, 0.7223], ["O", 0.7472, 0.1096, 0.5148], ["Al", 0.0075, 0.5278, 0.5757], ["Al", 0.8734, 0.8413, 0.9299], ["O", 0.235, 0.0466, 0.7984], ["O", 0.3108, 0.9386, 0.6483], ["O", 0.3182, 0.0208, 0.8734], ["O", 0.7373, 0.3052, 0.5221], ["O", 0.6273, 0.6072, 0.6951], ["Al", 0.3271, 0.7894, 0.5466], ["O", 0.62, 0.1873, 0.8102], ["Al", 0.659, 0.8035, 0.6518], ["O", 0.0962, 0.8419, 0.8775], ["O", 0.712, 0.8765, 0.6899], ["O", 0.1415, 0.6414, 0.8076], ["O", 0.9386, 0.2806, 0.7256], ["O", 0.7603, 0.9006, 0.9477], ["O", 0.5361, 0.7326, 0.6402], ["O", 0.976, 0.5896, 0.7493], ["O", 0.1773, 0.4417, 0.9309], ["Al", 0.4337, 0.3643, 0.9346], ["O", 0.5624, 0.2076, 0.6632], ["O", 0.6638, 0.2767, 0.7377], ["Al", 0.5649, 0.1741, 0.614], ["O", 0.8909, 0.9997, 0.6018], ["O", 0.6303, 0.4827, 0.8668], ["Al", 0.7021, 0.1664, 0.768], ["Al", 0.8582, 0.5809, 0.9043], ["O", 0.3872, 0.0359, 0.9501], ["O", 0.2414, 0.2536, 0.7679], ["O", 0.0919, 0.4333, 0.7696], ["O", 0.7699, 0.917, 0.5502], ["O", 0.9937, 0.837, 0.9548], ["O", 0.585, 0.6082, 0.8145], ["O", 0.2149, 0.7208, 0.5173], ["O", 0.8589, 0.4488, 0.4823], ["Al", 0.6397, 0.1843, 0.9255], ["Al", 0.1721, 0.3213, 0.9019], ["O", 0.6393, 0.6011, 0.4869], ["O", 0.8481, 0.9109, 0.8806], ["O", 0.9799, 0.5198, 0.9157], ["O", 0.8839, 0.7935, 0.6033], ["O", 0.3535, 0.8824, 0.764], ["O", 0.347, 0.3651, 0.8942], ["O", 0.1907, 0.6326, 0.8841], ["O", 0.8895, 0.3669, 0.873], ["O", 0.2588, 0.442, 0.8217], ["Al", 0.7459, 0.9818, 0.5951], ["Al", 0.7563, 0.21, 0.5622], ["O", 0.7589, 0.0872, 0.904], ["O", 0.0522, 0.2237, 0.7908], ["O", 0.7808, 0.6991, 0.5293], ["Al", 0.2359, 0.0191, 0.6849], ["O", 0.8961, 0.203, 0.5752], ["O", 0.1148, 0.8708, 0.7844], ["O", 0.2022, 0.1184, 0.7207], ["Al", 0.8044, 0.4231, 0.5275], ["O", 0.5092, 0.8016, 0.834], ["O", 0.1159, 0.324, 0.8506], ["O", 0.3303, 0.4436, 0.5801], ["O", 0.5727, 0.4787, 0.7557], ["O", 0.955, 0.7611, 0.8229], ["O", 0.1159, 0.6346, 0.5869], ["O", 0.3655, 0.6143, 0.9511], ["O", 0.2412, 0.7127, 0.66], ["Al", 0.3622, 0.3655, 0.843], ["O", 0.2037, 0.8081, 0.9382], ["Al", 0.9737, 0.3104, 0.5965], ["Al", 0.23, 0.7808, 0.8847], ["O", 0.5099, 0.2515, 0.9484], ["O", 0.9494, 0.044, 0.5197], ["O", 0.0803, 0.9854, 0.5769], ["O", 0.8017, 0.4635, 0.7288], ["Al", 0.6685, 0.623, 0.5378], ["Al", 0.6319, 0.9488, 0.7203], ["Al", 0.2292, 0.7017, 0.607], ["O", 0.6854, 0.1134, 0.5936], ["O", 0.1575, 0.1072, 0.4961], ["Al", 0.48, 0.2278, 0.8005], ["Al", 0.093, 0.9078, 0.925], ["Al", 0.9515, 0.6884, 0.7137], ["O", 0.0469, 0.2586, 0.6438], ["O", 0.6152, 0.0771, 0.9615], ["Al", 0.5637, 0.1998, 0.7129], ["O", 0.5044, 0.4704, 0.5348], ["O", 0.0019, 0.035, 0.9159], ["Al", 0.2029, 0.1238, 0.5457], ["O", 0.7621, 0.5148, 0.9341], ["O", 0.1655, 0.9089, 0.7062], ["O", 0.901, 0.5643, 0.6079], ["O", 0.5649, 0.6738, 0.9788], ["O", 0.5987, 0.8799, 0.7658], ["Al", 0.5793, 0.0797, 0.8407], ["Al", 0.6576, 0.4319, 0.9139], ["O", 0.8507, 0.8708, 0.4872], ["O", 0.0671, 0.1614, 0.9877], ["Al", 0.3248, 0.7484, 0.9511], ["O", 0.2831, 0.0339, 0.572], ["Al", 0.7565, 0.5511, 0.6917], ["O", 0.4778, 0.0575, 0.6156], ["O", 0.3709, 0.3701, 0.9816], ["O", 0.1783, 0.0103, 0.9452], ["O", 0.1707, 0.0695, 0.6421], ["O", 0.9996, 0.8036, 0.5458], ["O", 0.7184, 0.7606, 0.8401], ["Al", 0.1486, 0.1326, 0.7693], ["Al", 0.059, 0.9217, 0.741], ["Al", 0.9791, 0.2815, 0.8383], ["O", 0.6316, 0.0835, 0.7325], ["Al", 0.858, 0.8061, 0.5428], ["O", 0.5517, 0.1144, 0.8905], ["Al", 0.6306, 0.8532, 0.8163], ["O", 0.4863, 0.3673, 0.8185], ["Al", 0.1976, 0.9506, 0.6082], ["Al", 0.5896, 0.4032, 0.577], ["O", 0.4348, 0.8627, 0.5729], ["O", 0.4795, 0.0406, 0.5269], ["Al", 0.8533, 0.6797, 0.6294], ["O", 0.2448, 0.8068, 0.8335], ["O", 0.7114, 0.4103, 0.8037], ["Al", 0.584, 0.4661, 0.8145], ["O", 0.0408, 0.2758, 0.9201], ["O", 0.6415, 0.8899, 0.6101], ["Al", 0.1182, 0.7945, 0.6774], ["O", 0.5681, 0.6731, 0.8969], ["Al", 0.2435, 0.5815, 0.8368], ["Al", 0.2154, 0.4222, 0.6106], ["O", 0.3663, 0.8509, 0.4988], ["Al", 0.5016, 0.7957, 0.8874], ["O", 0.3722, 0.0933, 0.6934], ["O", 0.7007, 0.3263, 0.594], ["Al", 0.9787, 0.085, 0.5711], ["O", 0.8595, 0.7199, 0.9042], ["O", 0.3469, 0.661, 0.578], ["O", 0.5026, 0.9187, 0.6988], ["O", 0.4631, 0.0769, 0.8124], ["O", 0.8435, 0.657, 0.6841], ["O", 0.1244, 0.6255, 0.9695], ["Al", 0.8228, 0.436, 0.834], ["Al", 0.608, 0.5999, 0.6396], ["O", 0.7126, 0.4992, 0.5586], ["O", 0.4793, 0.7029, 0.7546], ["Al", 0.5122, 0.0254, 0.9307], ["Al", 0.8196, 0.9926, 0.5103], ["Al", 0.0914, 0.7011, 0.5398], ["Al", 0.116, 0.5634, 0.9222], ["O", 0.9937, 0.8176, 0.7174], ["O", 0.2135, 0.191, 0.9161], ["O", 0.2591, 0.2856, 0.6161]]}, "definitions": "The barrier for holes is the channel's valence edge less the insulator's, and that for electrons is the insulator's conduction edge less the channel's. By our own rule, the glass's valence edge passes over one filled level for every 20 anions, which in oxides usually puts it 0.2 to 0.7 eV under the highest, and with nitrogen can put it further. Its conduction edge passes over up to as many empty levels that are spread over fewer than ten atoms.", "notes_on_the_results": {"caveats": ["The channel has next to no gap in this calculation, and any that the real one has would lower the barrier for electrons."]}, "run_times": ["r²SCAN and HSE06 on the channel's crystal in our DFT code (8 atoms): 296 s on 16 vCPUs (Intel Xeon).", "melt, quench and vibrations of the glass with PET-MAD, 6 runs (125 atoms): 1,840 to 2,189 s each on 4 vCPUs (Intel Xeon).", "r²SCAN relaxation of the glass in our DFT code, 6 runs (125 atoms): 111 to 282 s each on 16 vCPUs (AMD EPYC, Intel Xeon).", "levels of the glass in our DFT code, once with HSE06 and twice with dielectric-dependent PBE0, 6 runs (125 atoms): 141 to 354 s each on 16 vCPUs (AMD EPYC, Intel Xeon).", "melt and quench of the insulator on the channel with PET-MAD, 10 runs (300 atoms): 671 to 3,000 s each on 16 vCPUs (AMD EPYC, Intel Xeon).", "r²SCAN relaxation of the stack in our DFT code, 10 runs (300 atoms): 267 to 737 s each on 16 vCPUs (AMD EPYC, Intel Xeon)."]}